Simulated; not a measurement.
{"reaction": "ZnMe(NHiPr) → ZnMe + NHiPr", "what": "Loss of NHiPr from (isopropylamido)(methyl)zinc as a radical, in the gas", "ligands": {"Me": "methyl", "NHiPr": "isopropylamido"}, "about": "Each species is calculated as one uncharged molecule in vacuum, in its lowest form found, whatever its form in a real solid, liquid or vapour. Molecules are chosen to fill series, and some have never been made.", "series": ["Loss of X from ZnMeX as a radical, in the gas"], "method": {"program": "The DFT code, in Gaussian basis sets, with all electrons and scalar relativity (X2C).", "structures": "Shapes, conformers and spins were searched with the learned potential OrbMol-v2. The lowest few of each spin were then relaxed in PBE0-D3(BJ), which also gave the harmonic vibrations. That used x2c-TZVPPall on C and H, and the energies' basis on other atoms.", "energies": "Single points on those structures, each with a search for lower electronic states, in x2c-TZVPPall (quadruple zeta from K on) with added diffuse functions, and with no counterpoise correction. Open shells are unrestricted, and so is a singlet where that lowers it. Each species has the spin that is lowest in ωB97M-V, which is the main method. ωB97M(2) is a double hybrid.", "CCSD(T)": "On restricted Hartree–Fock orbitals, in x2c-TZVPPall, plus MP2's change on going to x2c-QZVPPall with added diffuse functions. Hf to Hg instead have cc-pwCVTZ-PP and cc-pwCVQZ-PP, with core potentials. The valence is correlated, with any shells just under it, and the rest is frozen. It isn't extrapolated to a complete basis.", "thermal_terms": "An ideal gas at 1 bar, of rigid rotors with PBE0-D3(BJ)'s unscaled harmonic vibrations. The entropy of modes under about 100 cm⁻¹ is damped by Grimme's formula. Only one conformer counts, so entropies and free energies of floppy molecules are rough. All the methods share these terms, and the spin–orbit shift.", "charges_and_bond_orders": "Intrinsic charges and spin populations come from the DFT code's own form of intrinsic atomic orbitals, and bond orders are Wiberg–Mayer indices in similar orbitals.", "spin_orbit_coupling": "Only degenerate radicals' first-order lowering is counted, from their PBE0 orbitals, or for a free atom from the DFT code's built-in PBE atom."}, "check_against_measurements": "This reaction counts as unchecked, as the check had too few cases like it. On 36 measured main-group bond enthalpies (nearly all to H, halogens or alkyls, and none of them to Ga or In), ωB97M-V is off by a mean of 10 kJ/mol (3.1%), and passes the marks that were set beforehand.", "check_of_the_search": "Of 139 random reactions that were searched again, with 2.5 times the effort and other random starts, 0 of 263 species and 2 of 32 saddles came out over 4 kJ/mol lower. The largest fall in a barrier was 41 kJ/mol (13%). The reaction enthalpies moved by a mean of 0.1 kJ/mol (0.04%). That leaves out 1 whose repeat hadn't ended.", "products_less_reactants": {"enthalpy_at_298_K_kJ_per_mol": {"ωB97M-V": 326.3, "PBE0-D3(BJ)": 310.8, "r²SCAN-D4": 307.8, "ωB97M(2)": 337.1, "CCSD(T)": 345.5}, "agreement": "The 5 values agree on its sign. They span 38 kJ/mol, or 12% of ωB97M-V's.", "its_parts_kJ_per_mol": {"ωB97M-V electronic energy": 338.4, "spin–orbit shift": 0.0, "PBE0-D3(BJ) zero-point energy": -12.7, "heating to 298 K": 0.6}, "PBE0-D3(BJ)_entropy_at_298_K_J_per_mol_K": 154, "ωB97M-V_Gibbs_energy_at_1_bar_kJ_per_mol": {"298 K": 280, "500 K": 246, "700 K": 213}, "D3(BJ)_dispersion's_part_of_PBE0's_value_kJ_per_mol": 8.2}, "the_broken_bond_in_PBE0-D3(BJ)": {"ligand": "NHiPr", "distances_Å": {"Zn–N": 1.806}, "bond_order": 0.5, "relaxed_force_constant_N_per_m": 333, "ligand's_intrinsic_charge_e": -0.7, "ligand's_Bader_charge_e": -0.55, "electronic_energy_to_part_the_unrelaxed_fragments_kJ_per_mol": 331, "their_relaxation_afterwards_kJ_per_mol": {"the rest": -5, "the ligand": -4}}, "ceilings_on_the_rate": {"method": "A rough ceiling, as no path was searched: the equilibrium constant, times the rate at which the two products would rejoin if every collision of hard spheres 5 Å across did so, and at most kT/h. A barrier to rejoining, a change of spin or the need to line up makes the real rate lower, perhaps by powers of ten. It's the forward rate alone, in the high-pressure limit, so a small molecule at a reactor's pressure can be far slower, and a surface far faster. The rates aren't checked against measurements, and an error of 10 kJ/mol changes one 8-fold at 300 °C. The methods share their entropies, whose error can be tenfold too, and isn't in the spread.", "200 °C": {"log10_of_the_rate_per_s": {"ωB97M-V": -17.9, "PBE0-D3(BJ)": -16.2, "r²SCAN-D4": -15.9, "ωB97M(2)": -19.1, "CCSD(T)": -20.0}, "spread_across_methods_in_powers_of_ten": 4.2, "in_ωB97M-V": {"set_by": "the products' parting", "ΔH_kJ_per_mol": 325, "log10_of_the_prefactor_of_exp(−ΔH/RT)_per_s": 18.0}}, "300 °C": {"log10_of_the_rate_per_s": {"ωB97M-V": -11.6, "PBE0-D3(BJ)": -10.1, "r²SCAN-D4": -9.9, "ωB97M(2)": -12.5, "CCSD(T)": -13.3}, "spread_across_methods_in_powers_of_ten": 3.4, "in_ωB97M-V": {"set_by": "the products' parting", "ΔH_kJ_per_mol": 324, "log10_of_the_prefactor_of_exp(−ΔH/RT)_per_s": 18.0}}, "400 °C": {"log10_of_the_rate_per_s": {"ωB97M-V": -7.1, "PBE0-D3(BJ)": -5.9, "r²SCAN-D4": -5.7, "ωB97M(2)": -8.0, "CCSD(T)": -8.6}, "spread_across_methods_in_powers_of_ten": 2.9, "in_ωB97M-V": {"set_by": "the products' parting", "ΔH_kJ_per_mol": 323, "log10_of_the_prefactor_of_exp(−ΔH/RT)_per_s": 17.9}}}, "species": [{"species": "ZnMe(NHiPr)", "name": "(isopropylamido)(methyl)zinc", "formula": "C4H11NZn", "spin": "singlet", "starts_relaxed": {"by the learned potential": 32, "by DFT, until clearly higher": 1}, "in_PBE0-D3(BJ)": {"bonds_to_the_centre": [{"ligand": "Me", "count": 1, "distances_Å": {"Zn–C": 1.911}, "bond_order": 0.63, "relaxed_force_constant_N_per_m": 242, "ligand's_intrinsic_charge_e": -0.55}, {"ligand": "NHiPr", "count": 1, "distances_Å": {"Zn–N": 1.806}, "bond_order": 0.5, "relaxed_force_constant_N_per_m": 333, "ligand's_intrinsic_charge_e": -0.7}], "angles_degrees": {"C–Zn–N": [179]}, "centre's_charge_e": {"intrinsic": 1.25, "Bader": 0.93}, "dipole_moment_D": 0.17, "highest_filled_level_eV": -5.96, "orbital_gap_eV": 5.61, "zero_point_energy_kJ_per_mol": 380.9, "entropy_at_298_K_J_per_mol_K": 412, "strongest_harmonic_infrared_bands_[cm⁻¹,km/mol]": [[709, 57], [1306, 76], [2950, 61], [3111, 63], [3125, 52]], "atoms_Å": "Zn 0.000 0.000 0.000; C 0.793 0.662 1.607; H 0.043 1.108 2.264; H 1.535 1.430 1.376; H 1.296 -0.134 2.159; C -1.739 0.367 -3.508; C -0.491 -0.222 -2.863; C 0.644 0.785 -2.877; N -0.735 -0.666 -1.509; H -2.559 -0.354 -3.492; H -2.062 1.255 -2.958; H -1.558 0.646 -4.549; H -0.173 -1.077 -3.482; H 0.876 1.113 -3.891; H 0.370 1.673 -2.296; H 1.554 0.355 -2.448; H -1.504 -1.315 -1.453"}}, {"species": "ZnMe", "name": "methylzinc", "formula": "CH3Zn", "spin": "doublet", "⟨S²⟩_in_ωB97M-V": 0.756, "starts_relaxed": {"by the learned potential": 16, "by DFT, until clearly higher": 3}, "in_PBE0-D3(BJ)": {"bonds_to_the_centre": [{"ligand": "Me", "count": 1, "distances_Å": {"Zn–C": 2.005}, "bond_order": 0.64, "relaxed_force_constant_N_per_m": 138, "ligand's_intrinsic_charge_e": -0.57}], "centre's_charge_e": {"intrinsic": 0.57, "Bader": 0.32}, "centre's_intrinsic_spin_population": 0.57, "dipole_moment_D": 0.25, "highest_filled_level_eV": -5.12, "orbital_gap_eV": 2.98, "zero_point_energy_kJ_per_mol": 89.6, "entropy_at_298_K_J_per_mol_K": 254, "strongest_harmonic_infrared_bands_[cm⁻¹,km/mol]": [[452, 9], [1099, 5], [1432, 8], [3048, 14], [3156, 14]], "atoms_Å": "Zn 0.000 0.000 0.000; C -0.576 1.167 -1.526; H -1.552 1.592 -1.293; H -0.636 0.559 -2.429; H 0.159 1.962 -1.656"}}, {"species": "NHiPr", "name": "isopropylaminyl radical", "formula": "C3H8N", "smiles": "CC(C)[NH]", "spin": "doublet", "⟨S²⟩_in_ωB97M-V": 0.754}], "run_times": ["search over shapes, conformers and spins, with the learned potential OrbMol-v2, 3 runs (5 to 17 atoms): 18 to 102 s each on 4 vCPUs (AMD EPYC).", "PBE0-D3(BJ) relaxations and vibrations, in the DFT code (17 atoms): 134 s on 8 vCPUs (AMD EPYC).", "single points in four functionals, with PBE0's charges and bond orders, in the DFT code (17 atoms): 106 s on 8 vCPUs (AMD EPYC).", "PBE0-D3(BJ) relaxations and vibrations, in the DFT code, 2 runs (5 to 12 atoms): 43 to 45 s each on 4 vCPUs (AMD EPYC).", "single points in four functionals, with PBE0's charges and bond orders, in the DFT code, 2 runs (5 to 12 atoms): 32 to 61 s each on 4 vCPUs (AMD EPYC).", "CCSD(T) in a triple-zeta basis, and MP2 in a quadruple-zeta one, in the DFT code (17 atoms): 282 s on 16 vCPUs (AMD EPYC).", "CCSD(T) in a triple-zeta basis, and MP2 in a quadruple-zeta one, in the DFT code (5 atoms): 20 s on 4 vCPUs (AMD EPYC).", "CCSD(T) in a triple-zeta basis, and MP2 in a quadruple-zeta one, in the DFT code (12 atoms): 126 s on 8 vCPUs (AMD EPYC).", "PBE0-D3(BJ) single points of the two unrelaxed fragments, in the DFT code (12 atoms): 10 s on 4 vCPUs (AMD EPYC)."]}